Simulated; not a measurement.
{"formula": "Pb4Zr3TiO12", "space_group": "P1", "property": "lattice thermal conductivity", "of": {"temperature_K": 600}, "method": {"name": "the phonons' Boltzmann equation with three-phonon, four-phonon and isotope scattering, and wave-like tunnelling between branches, on forces from r²SCAN", "program": "The DFT code, phono3py 4.13 and FourPhonon 1.3, with our own scripts for the force constants", "known_error": "In our tests near 300 K, some in PBEsol, crystals that were too anharmonic for this method or had imaginary modes came out at 0.3 to 4 times the measured value."}, "notes": ["Zr and Ti are ordered here on sites with like surroundings, over which a real sample may mix them at random. The conductivity is the ordered model's. Scattering by disorder is left out, so the disordered alloy's may be several times lower, above all where it mixes unlike masses.", "An element's sites are numbered in the order in which the structure lists them.", "Wavevectors q are in the reciprocal axes of the conventional cell.", "The vibrations are calculated without spin–orbit coupling, which can shift them with such heavy atoms.", "The remaining notes are on the crystal's structure and ground state.", "In a wide-gap oxide of Ti, V, Nb, Ta, Mo or W, the gap in r²SCAN is typically 0 to 15% below the measured edge of absorption, by our tests.", "With spin–orbit coupling a gap in r²SCAN is usually too narrow, so it needn't be nearer the real one than the gap without."], "caution": "Some of these results are doubtful; see the notes after them.", "values": {"conductivity_W_per_m_K": null}, "structure": {"cell": {"a": 5.81, "b": 5.876, "c": 10.075, "alpha": 73.4, "beta": 90.15, "gamma": 60.12}, "sites": [["Pb", "1a", 0, 0, 0], ["Pb", "1a", 0.2376, 0.5019, 0.7444], ["Pb", "1a", 0.4798, 0.0087, 0.476], ["Pb", "1a", 0.7277, 0.5178, 0.2364], ["Zr", "1a", 0.1369, 0.6946, 0.3721], ["Zr", "1a", 0.6442, 0.6903, 0.8777], ["Zr", "1a", 0.892, 0.1885, 0.6255], ["Ti", "1a", 0.3901, 0.1994, 0.1219], ["O", "1a", 0.0122, 0.8871, 0.5159], ["O", "1a", 0.0321, 0.3847, 0.0228], ["O", "1a", 0.0361, 0.3901, 0.4848], ["O", "1a", 0.2971, 0.8864, 0.7402], ["O", "1a", 0.3059, 0.9024, 0.2602], ["O", "1a", 0.3111, 0.3876, 0.2541], ["O", "1a", 0.5038, 0.9061, 0.0148], ["O", "1a", 0.5144, 0.39, 0.5116], ["O", "1a", 0.5263, 0.3901, -0.0004], ["O", "1a", 0.7748, 0.9036, 0.2382], ["O", "1a", 0.8227, 0.8853, 0.7706], ["O", "1a", 0.82, 0.3858, 0.7708]], "relaxed_in": "r²SCAN", "starting_structure": "a calculated one from the Materials Project"}, "ground_state": {"method": "r²SCAN", "program": "dft", "energy_above_hull_meV_per_atom": 35, "magnetic_order": "none"}, "notes_on_the_results": {"notes": ["The conductivity isn't settled, since at 600 K the calculated widths of its phonons are on average 24.2% of their frequencies, counting none as over 100%, and we trust this perturbation theory only up to 8%. Without four-phonon scattering, whose calculated rates are unsure once they are so high, the mean width would be 14.9%. The fitted force constants give no imaginary phonon.", "The solution itself came to 1.02 W/(m K), as a mean over directions. That and the figures below may be far off, and count as no values. In our tests, crystals that were too anharmonic mostly came out at 0.4 to 0.9 times their measured conductivities, but CuI at 4 times. The force constants were fitted to the forces in 296 randomly displaced supercells, with Born charges found by perturbation theory with r²SCAN.", "By direction, the solution came to 1.07 W/(m K) along a, 0.96 along b and 1.05 along c, and its principal values are 0.94, 1.05 and 1.08. The lowest lies 11° from the normal to a and c.", "The heat capacity is 2.79 MJ/(m³ K). In displacements as large as classical thermal motion's, the cubic forces are 21% of the harmonic ones. The strongest bonds set that figure, which says little of a loosely held atom. Over all the modes, most of which carry little heat, the phonons' widths are on average 24.2% of their frequencies, and would be 14.9% without four-phonon scattering. Four-phonon collisions make 37% of the scattering of those that carry the heat.", "Half of the heat is carried by phonons below 127 cm⁻¹, and nine tenths below 423, in a spectrum that reaches 797. Half is carried by free paths of over 0.24 nm, in modes that hold 8.0% of the heat capacity. Half is carried by phonons that are faster than 1.7 km/s, and half by those that live longer than 0.15 ps. These medians follow whichever modes still carry the heat, so more scattering can raise them.", "By frequency, in steps of 100 cm⁻¹ from zero, the shares of the heat are 44, 24, 12, 5, 10 and 2%, with 5% above 600. By branch, counted from the lowest at each wavevector, the first 6 carry 7, 15, 2, 7, 1 and 1%, and the other 54 together 66%.", "These are the 8 modes with the largest shares of the heat on this mesh of 405 wavevectors, each with its number of equivalent wavevectors, its frequency, speed and lifetime, and their joint share: branch 2 at q = (0, 0, 1/5), ×2, 20 cm⁻¹, 2.6 km/s, 6.0 ps, 3.2%; branch 2 at q = (1/9, 1/9, 0), ×2, 21 cm⁻¹, 2.5 km/s, 4.2 ps, 2.2%; branch 4 at q = (0, 1/9, 0), ×2, 37 cm⁻¹, 4.1 km/s, 1.6 ps, 2.2%; branch 4 at q = (0, 0, 1/5), ×2, 35 cm⁻¹, 4.0 km/s, 1.6 ps, 2.2%; branch 2 at q = (1/9, 0, 0), ×2, 20 cm⁻¹, 2.5 km/s, 4.1 ps, 2.1%; branch 1 at q = (1/9, 0, 0), ×2, 18 cm⁻¹, 3.0 km/s, 2.6 ps, 1.9%; branch 2 at q = (0, 1/9, 1/5), ×2, 24 cm⁻¹, 2.6 km/s, 3.0 ps, 1.7%; branch 4 at q = (0, 1/9, 1/5), ×2, 41 cm⁻¹, 3.9 km/s, 1.2 ps, 1.5%. The modes nearest Γ also stand for the longer waves that the mesh misses, so their shares, and those of the lowest frequencies, depend on the mesh. The four-phonon rates are sampled at random, so the lifetime and share of a mode that is scattered mostly that way can be far off.", "It would be 13% higher without four-phonon scattering, the same with one isotope of each element, and the same by relaxation times. Tunnelling between modes gives 84% of it, or 0.86 W/(m K), which is left out of the shares of the heat above. In grains of 100 nm, whose walls scatter every phonon, it is 1.02 W/(m K), or 100% as much. That includes 0.86 W/(m K) of tunnelling, which was calculated again with the walls' scattering added to the modes' widths. Of the heat in those grains, tunnelling aside, half is carried below 132 cm⁻¹ and nine tenths below 424, and the lowest three branches carry 23%. With tunnelling, the conductivity within such a grain is 1.06 W/(m K) along a, 0.96 along b and 1.05 along c. Tunnelling isn't calculated again for the mean values without four-phonon scattering and with one isotope of each element, but is held at 0.86 W/(m K).", "By the fitted force constants, the lowest optical mode at Γ is 33 cm⁻¹, moving the atoms mostly along a, with 90% of its kinetic energy on Pb (64% on Pb1 and 20% on Pb3); and the lowest mode of the waves that double the cell, at q = (0, 0, 1/2), is 22 cm⁻¹, moving the atoms mostly along a, with 84% of its kinetic energy on Pb (43% on Pb1 and 23% on Pb2) and 11% on Zr. Under 40 cm⁻¹ the fit can be off by tens of cm⁻¹, and can hide a weak instability. A mode can be low because its atoms are heavy, so these shares needn't show which atom is held most loosely.", "At 600 K its phonons are strongly damped. Heat then also shifts their frequencies, which is left out, and can change the value by a third or more.", "A separate calculation of its harmonic spectrum, by frozen waves, found no imaginary mode at its own wavevectors."]}, "run_times": {"this_property": ["Drawing of randomly displaced supercells: 5 s on 4 vCPUs (Intel Xeon).", "r²SCAN single point, 296 runs: from 9 s (100 atoms, 2 k-points) to 32 s (100 atoms, 6 k-points) on 16 vCPUs (AMD EPYC), summing to 74 min.", "r²SCAN single point, 4 runs (60 atoms, 3 k-points): 18 to 20 s each on 4 vCPUs (AMD EPYC), summing to 74 s.", "r²SCAN DFPT permittivity and Born charges with their ground state (20 atoms, 32 k-points, further k-points of its own for the field's response): 74 s on 16 vCPUs (AMD EPYC).", "phono3py and FourPhonon, phonon Boltzmann transport with three-phonon scattering and randomly sampled four-phonon processes, after a fit of force constants to given forces (20 atoms, 405 three-phonon q-points): 84 min on 16 vCPUs (Intel Xeon).", "Together these used 43 vCPU-hours."]}}